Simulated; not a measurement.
{"formula": "BiTa3O9", "space_group": "P2_1/m", "property": "refractive index and optical absorption", "method": {"name": "r²SCAN by independent particles, moved to HSE06's gap, without excitons, local fields, phonons or spin–orbit coupling", "program": "dft", "known_error": "In our tests on 54 crystals with direct gaps over 1.2 eV, it missed the refractive index measured below the gap by 3% on average, while Abbe numbers were about a quarter too high, and absorption near the edge was often only half the measured."}, "notes": ["If p, d or f levels of Bi form a band edge, spin–orbit coupling mixes them, which can brighten a weak or forbidden transition, though not one that parity forbids, and can shrink the spread between polarisations.", "The onsets share the error of HSE06's gap. In our tests on 35 oxides of early transition metals to which it gave over 4 eV, HSE06's gap was always wider than the measured one, mostly an edge of absorption, by 1.0 eV on average.", "Coordinates of k are in the reciprocal axes of the conventional cell.", "The remaining notes are on the crystal's structure and ground state.", "With spin–orbit coupling a gap in r²SCAN is usually too narrow, so it needn't be nearer the real one than the gap without."], "caution": "Some of these results are doubtful; see the notes after them.", "structure": {"cell": {"a": 5.393, "b": 7.545, "c": 8.25, "beta": 92.55}, "sites": [["Bi", "2e", 0.0409, 0.25, 0.438], ["Ta", "2a", 0, 0, 0], ["Ta", "4f", 0.4729, 0.0062, 0.6995], ["O", "2e", 0.087, 0.25, 0.9838], ["O", "2e", 0.3518, 0.25, 0.6601], ["O", "2e", 0.435, 0.25, 0.3122], ["O", "4f", 0.1573, 0.5563, 0.789], ["O", "4f", 0.2664, 0.537, 0.4681], ["O", "4f", 0.3176, 0.55, 0.1228]], "relaxed_in": "r²SCAN", "starting_structure": "a calculated one from the Alexandria database"}, "values": {"refractive_index_at_long_wavelengths": 2.26, "electronic_permittivity": 5.1, "refractive_index_at_589_nm": 2.33, "refractive_index_at_589_nm_by_polarisation": {"at 10° from c": 2.25, "along b": 2.37, "nearly perpendicular to the bc plane": 2.37}, "birefringence_at_long_wavelengths": 0.109, "birefringence_at_589_nm": 0.118, "abbe_number": 24, "onset_of_direct_absorption_at_1_per_μm_eV": 4.51, "onset_above_band_gap_eV": 0.22, "onset_of_direct_absorption_at_10_per_μm_eV": 4.83, "direct_absorption_at_589_nm_per_μm": 0, "efficiency_of_an_ideal_solar_cell_0.5_μm_thick_by_direct_absorption_percent": 0.0}, "ground_state": {"method": "r²SCAN", "program": "dft", "energy_above_hull_meV_per_atom": 11, "magnetic_order": "none"}, "notes_on_the_results": {"notes": ["Every transition is moved up by 0.87 eV, which makes the least direct gap 4.30 eV, as in HSE06. That is also its band gap, to within 0.02 eV.", "The transition across r²SCAN's least direct gap, at the zone-boundary point k = (0, 0, 0.5), is forbidden or nearly so: its Kane energy 2|p|²/m is under 0.01 eV. The first transition at that point whose mean Kane energy is 1 eV or more lies 0.63 eV higher.", "Some polarisation reaches 1 per μm at 4.46 eV, and at 4.63 eV all of them do, a spread of 0.17 eV. The first polarisation lies along b and the last nearly perpendicular to the bc plane, 90° apart.", "Up to 11 eV, the mean ε₂, smoothed, has a peak of 9.4 at 6.5 eV.", "Spin–orbit coupling, which is left out, narrows the least direct gap by 0.25 eV, and may move the onsets by as much.", "The remaining notes are on the crystal's structure and ground state.", "Without spin–orbit coupling, a wide gap in r²SCAN of an oxide of Bi is typically within about 10% of the measured edge of absorption."]}, "run_times": {"this_property": ["HSE06 single point with band energies (26 atoms, 16 k-points, bands at 3 k-points): 22 s on 16 vCPUs (AMD EPYC).", "r²SCAN single point with independent-particle optics, 2 runs (26 atoms, 54 k-points): 32 s (1 k-point for the optics, 70 empty bands) and 16 min (104 empty bands) on 4 vCPUs (AMD EPYC).", "Together these used 72 vCPU-minutes."]}}